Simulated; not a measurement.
{"formula": "V2Pd9Zn", "space_group": "P4/mmm", "property": "plasma frequency and Fermi velocity", "method": {"name": "r²SCAN", "program": "The DFT code and BoltzTraP2 26.3.1", "known_error": "In our tests on 28 metals, its plasma frequencies missed the measured ones by 13% in the median and were mostly too high, most of all in the magnets Fe and FeSn, at 1.7 and 2.6 times the measured."}, "notes": ["BoltzTraP2 interpolated the bands from 1014 irreducible k-points. The sums over the Fermi surface are at 300 K, without spin–orbit coupling. The plasma frequency is Drude's, unscreened. All electrons are taken to have one mean free path λ, which isn't calculated. Correlations that make electrons heavier are left out.", "These are the figures of the magnetic order that is given, and can change much with that order.", "The remaining notes are on the crystal's structure and ground state.", "r²SCAN can give a metal moments that are too large, or that the real one lacks, and can choose the wrong order."], "structure": {"cell": {"a": 3.858, "c": 11.705}, "sites": [["V", "2g", 0, 0, 0.3274], ["Pd", "1c", 0.5, 0.5, 0], ["Pd", "2e", 0, 0.5, 0.5], ["Pd", "2h", 0.5, 0.5, 0.3353], ["Pd", "4i", 0, 0.5, 0.1703], ["Zn", "1a", 0, 0, 0]], "relaxed_in": "r²SCAN", "starting_structure": "a calculated one from the Alexandria database"}, "values": {"plasma_frequency_eV": 3.36, "rms_fermi_velocity_1e5_m_per_s": 2.74, "resistivity_times_mean_free_path_1e-16_ohm_m2": 13.2, "lowest_plasma_frequency_eV": 1.88, "highest_plasma_frequency_eV": 3.9, "resistivity_times_mean_free_path_along_best_axis_1e-16_ohm_m2": 10.2, "resistivity_times_mean_free_path_along_worst_axis_1e-16_ohm_m2": 32.4}, "ground_state": {"method": "r²SCAN", "program": "dft", "energy_above_hull_meV_per_atom": 2, "magnetic_order": "antiferromagnetic"}, "notes_on_the_results": {"notes": ["The plasma frequency is 3.90 eV in the ab plane and 1.88 along c, with a root mean square of 3.36. On their own k-mesh, these sums have 0.84 states per eV and atom at the Fermi level.", "The resistivity times λ is 10.2 × 10⁻¹⁶ Ω m² in the ab plane and 32.4 along c, with a harmonic mean of 13.2."]}, "run_times": {"this_property": ["r²SCAN single point with band energies, 18 runs (24 atoms, 294 k-points, spin-polarised): from 59 s (bands at 32 k-points) to 2.5 min (bands at 202 k-points) on 16 vCPUs (AMD EPYC), summing to 33 min.", "BoltzTraP2, band interpolation and Boltzmann transport, 5 runs (24 atoms, 36 bands): from 5 s (32 irreducible k-points) to 21 s (1,014 irreducible k-points) on 4 vCPUs (Intel Xeon), summing to 51 s.", "Together these used 8.8 vCPU-hours."]}}